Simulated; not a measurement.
{"formula": "Sr4Ti5Si4O22", "space_group": "C2/m", "property": "Seebeck coefficient against doping and temperature", "of": {"carriers": "holes"}, "method": {"name": "Boltzmann equation at a constant relaxation time, on HSE06's bands with spin–orbit coupling, as our own script fitted them to its levels and r²SCAN's", "program": "The DFT code and BoltzTraP2 26.3.1", "known_error": "In our only tests with gaps over 1 eV in r²SCAN, on three oxides and TiCoSb, whose gaps reach 2.2 eV, it fell short of all 14 measured coefficients, typically by a third."}, "notes": ["BoltzTraP2 interpolated the bands from 153 k-points that symmetry leaves distinct, and misses further points near the edges by about 1 meV.", "Each mass is that of one parabolic band with as many holes and the same conductivity or Seebeck coefficient.", "While one sign of carrier conducts, the coefficient depends on how the relaxation time changes with energy, and not on its length. The second set of values has scattering in proportion to the density of states, which in doped crystals missed measurements by more, nearly always falling short, and sometimes had the wrong sign.", "The highest power factor is sought among the dopings of 10¹⁷ to 10²¹ per cm³ that give the coefficient the carriers' own sign, and leave the Fermi level within 0.5 eV of the gap.", "Doping only moves the Fermi level in the static crystal's bands, which is crude at 10²¹ per cm³. Phonon drag and polarons are left out, and whether the crystal can be so doped or so heated isn't calculated.", "The remaining notes are on the crystal's structure and ground state.", "The gap in r²SCAN is typically 20 to 30% too narrow, by our tests."], "caution": "Some of these results are doubtful; see the notes after them.", "values": {"net_doping_per_cm3": [1e+18, 1e+19, 1e+20, 1e+21], "seebeck_coefficient_microvolt_per_K": {"300 K": [682, 484, 285, 81], "600 K": [726, 527, 328, 127], "900 K": [766, 568, 369, 173]}, "seebeck_coefficient_with_scattering_by_density_of_states_microvolt_per_K": {"300 K": [677, 479, 282, 83], "600 K": [717, 518, 319, 112], "900 K": [747, 548, 350, 148]}, "seebeck_coefficient_by_axis_microvolt_per_K": {"best conducting": {"300 K": [685, 486, 287, 80], "600 K": [722, 523, 324, 118], "900 K": [756, 558, 360, 161]}, "second": {"300 K": [637, 438, 239, 60], "600 K": [733, 535, 340, 193], "900 K": [824, 626, 430, 246]}, "third": {"300 K": [840, 641, 443, 217], "600 K": [834, 635, 432, 180], "900 K": [835, 637, 438, 240]}}, "conductivity_over_relaxation_time_1e18_per_ohm_m_s": {"300 K": [0.0044, 0.044, 0.43, 3.5], "600 K": [0.0029, 0.029, 0.28, 2.3], "900 K": [0.0019, 0.019, 0.19, 1.6]}, "conductivity_over_relaxation_time_by_axis_1e18_per_ohm_m_s": {"best conducting": {"300 K": [0.012, 0.12, 1.2, 9.7], "600 K": [0.0077, 0.077, 0.75, 6.0], "900 K": [0.0051, 0.051, 0.5, 4.1]}, "second": {"300 K": [0.0012, 0.012, 0.11, 0.59], "600 K": [0.00064, 0.0064, 0.062, 0.53], "900 K": [0.00052, 0.0052, 0.051, 0.5]}, "third": {"300 K": [0.00012, 0.0012, 0.013, 0.19], "600 K": [0.00026, 0.0026, 0.026, 0.25], "900 K": [0.00026, 0.0026, 0.026, 0.23]}}, "fermi_level_below_the_valence_band_top_eV": {"300 K": [-0.16, -0.1, -0.04, 0.05], "600 K": [-0.36, -0.24, -0.12, 0.02], "900 K": [-0.58, -0.41, -0.23, -0.03]}, "conductivity_mass_in_electron_masses": {"300 K": [6.4, 6.4, 6.5, 8.1], "600 K": [9.9, 9.9, 10, 12], "900 K": [14, 14, 15, 17]}, "seebeck_mass_in_electron_masses": {"300 K": [4.3, 4.3, 4.2, 2.8], "600 K": [3.0, 3.0, 3.0, 2.4], "900 K": [2.7, 2.7, 2.7, 2.5]}, "highest_power_factor_over_relaxation_time_1e10_W_per_m_K2_s": {"300 K": 4.4, "600 K": 4.5, "900 K": 4.9}, "doping_at_that_power_factor_per_cm3": {"300 K": 3e+20, "600 K": 4e+20, "900 K": 8e+20}, "seebeck_coefficient_at_that_power_factor_microvolt_per_K": {"300 K": 188, "600 K": 198, "900 K": 196}, "gap_of_these_bands_eV": 3.58}, "structure": {"cell": {"a": 13.962, "b": 5.631, "c": 11.887, "beta": 114.35}, "sites": [["Sr", "4i", 0.265, 0, 0.233], ["Sr", "4i", 0.4538, 0, 0.7604], ["Ti", "2a", 0, 0, 0], ["Ti", "4h", 0, 0.2574, 0.5], ["Ti", "4i", 0.2265, 0, 0.4995], ["Si", "4i", 0.0943, 0, 0.7701], ["Si", "4i", 0.3427, 0, 0.9534], ["O", "4i", 0.0302, 0, 0.8563], ["O", "4i", 0.0951, 0, 0.5004], ["O", "4i", 0.2215, 0, 0.8449], ["O", "4i", 0.3534, 0, 0.0905], ["O", "4i", 0.4075, 0, 0.5006], ["O", "8j", 0.0635, 0.2348, 0.6819], ["O", "8j", 0.1055, 0.2604, 0.0814], ["O", "8j", 0.2083, 0.2499, 0.3819]], "relaxed_in": "r²SCAN", "starting_structure": "a measured one from the Crystallography Open Database"}, "ground_state": {"method": "r²SCAN", "program": "dft", "energy_above_hull_meV_per_atom": 0, "magnetic_order": "none"}, "notes_on_the_results": {"notes": ["The holes are so heavy that they may hop rather than move in bands, which the calculation assumes.", "The bands are r²SCAN's, corrected by a fit to HSE06's own levels at 36 k-points. Near the edges the fit misses a point that is left out of it by about 1 meV, on average.", "The bands have a gap of 3.58 eV, against a gap of 2.42 eV in r²SCAN with spin–orbit coupling.", "Within 0.3 eV of their top, the valence bands have maxima at the zone-boundary point k = (0, 0, 0.5) (one valley). Here k is in the reciprocal axes of the conventional cell. Valleys with a barrier of under 15 meV between them count as one.", "The values without an axis are for grains of all orientations side by side. In so low a symmetry the axes are the conductivity's principal ones, which are found anew at each doping and temperature. It can conduct under 5% as well along the third as it does at best, so the coefficient there is of little use."]}, "run_times": {"this_property": ["r²SCAN+SOC single point with band energies, 7 runs (35 atoms, 24 k-points): from 30 s (bands at 6 k-points) to 61 s (bands at 35 k-points) on 16 vCPUs (AMD EPYC), summing to 5.5 min.", "Gaussian-process model of a hybrid's correction to the bands, 3 runs: 1 to 2 s each on 4 vCPUs (Intel Xeon), summing to 4 s.", "HSE06+SOC single point with band energies, 5 runs (35 atoms, 15 k-points, bands at 6 k-points, light settings): 86 s to 2.0 min each on 32 vCPUs (AMD EPYC), summing to 8.5 min.", "BoltzTraP2, band interpolation and Boltzmann transport (35 atoms, 22 bands, 153 irreducible k-points): 6 s on 4 vCPUs (Intel Xeon).", "BoltzTraP2, band interpolation and search for valleys (35 atoms, 22 bands, 153 irreducible k-points): 2 s on 4 vCPUs (Intel Xeon).", "Together these used 6.0 vCPU-hours."]}}